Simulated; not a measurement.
{"formula": "Np4PuS10", "space_group": "I4/m", "property": "electric field gradients and quadrupole couplings", "method": {"name": "r²SCAN", "program": "dft", "known_error": "In our tests on 74 crystals, none a known magnet or with a U, 83 quadrupole couplings lay typically 10% from the measured ones, but small ones can be far off, and in four salts with nearly degenerate d orbitals Fe's Mössbauer splittings were mostly 1.6 to 3 times too large."}, "notes": ["The gradients are for atoms at rest. Vzz is the tensor's principal value of largest size. A coupling is the size of eQVzz/h, for the isotope's tabulated quadrupole moment Q (Stone, IAEA, INDC(NDS)-0833, 2021). A site's number counts its element's sites in the structure's order.", "Spin–orbit coupling is left out, which can move the gradients at and beside Np and Pu. In our tests it moved some heavy elements' by next to nothing, and Bi's in Bi₂Se₃ by over half.", "The gradients are those of the magnetic state, whose order, uneven filling of the orbitals or slight distortion can give a site a gradient or an asymmetry that the structure's symmetry forbids. Where it makes a site's atoms differ, the largest is given. An NQR line leaves out the hyperfine field of that order, which would split it.", "The remaining notes are on the crystal's structure and ground state.", "A partly filled 5f shell has several states in r²SCAN, and a calculation can end in one that is up to 0.1 eV per atom above the lowest, with another gap and another ranking of the magnetic orders.", "The ground state's moments on neptunium and plutonium are the spins alone, without the orbital moments that spin–orbit coupling brings. The real moments on neptunium and plutonium, and their order, may be quite different, or they may vanish.", "r²SCAN puts the filled 5f levels of neptunium and plutonium too high and the empty ones too low, so the real gap may be much wider than r²SCAN's.", "r²SCAN can choose the wrong magnetic order, or give one to a crystal that really has none."], "caution": "Some of these results are doubtful; see the notes after them.", "values": {"sites": {"Np": {"Vzz_1e21_V_per_m2": null}, "Pu": {"Vzz_1e21_V_per_m2": null}, "S1": {"Vzz_1e21_V_per_m2": -0.076, "asymmetry": 0.0, "Vzz_axis": "along c", "isotope": "33S", "quadrupole_coupling_size_MHz": 0.127, "highest_NQR_line_MHz": 0.064}, "S2": {"Vzz_1e21_V_per_m2": 0.67, "asymmetry": 0.32, "Vzz_axis": "at 81° to its shortest bond (to Np)", "isotope": "33S", "quadrupole_coupling_size_MHz": 1.13, "highest_NQR_line_MHz": 0.575}}}, "structure": {"cell": {"a": 10.236, "c": 6.523}, "sites": [["Np", "8h", 0.2001, 0.3994, 0], ["Pu", "2a", 0, 0, 0], ["S", "4d", 0, 0.5, 0.25], ["S", "16i", 0.0999, 0.1995, 0.2512]], "relaxed_in": "r²SCAN", "starting_structure": "a calculated one from the Alexandria database"}, "ground_state": {"method": "r²SCAN", "program": "dft", "energy_above_hull_meV_per_atom": 24, "magnetic_order": "ferromagnetic", "kind_of_order_is_decided_in_this_method": false}, "notes_on_the_results": {"notes": ["In 10²¹ V/m², Vzz comes out as +1.19 (asymmetry 0.86) at Np and −6.84 (asymmetry 0.00) at Pu. That isn't given as a value, since the f shell may be partly filled, and this calculation can't be relied on for which of its orbitals are filled.", "By Löwdin's projections, S1's p orbital along the axis of Vzz holds 1.51 electrons, and the two across it 1.51 each on average; S2's p orbital along the axis of Vzz holds 1.50 electrons, and the two across it 1.51 each on average. These counts move charge from anions to cations, so they compare only between sites with like neighbours, and to about 0.03 electron. In our tests an imbalance of under 0.2 electron followed the gradient poorly.", "Where the asymmetry is near 1, Vzz's sign and axis say little.", "The remaining notes are on the crystal's structure and ground state.", "The magnetic order is undecided, since the lowest states are too close to rank with confidence.", "The gap depends on the order: in r²SCAN and on the same k-points, another state, with opposed spins and no net moment, has a gap that is 0.34 eV wider."]}, "run_times": {"this_property": ["r²SCAN single point with electric field gradients (15 atoms, 192 k-points, spin-polarised): 92 s on 16 vCPUs (Intel Xeon).", "r²SCAN single point (15 atoms, 192 k-points, spin-polarised): 2.0 min on 16 vCPUs (Intel Xeon).", "Together these used 56 vCPU-minutes."]}}